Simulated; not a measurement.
{"subject": "InSb with Ge on 6.25% of the Sb sites (9.0×10²⁰ cm⁻³)", "series": ["Dopants on 6.25% of the Sb sites of InSb (9.0×10²⁰ cm⁻³)", "Ge on Sb in InSb"], "host": {"name": "InSb", "space_group": "F-43m", "conventional_vectors_ang": {"a": [6.521, 0.0, 0.0], "b": [0.0, 6.521, 0.0], "c": [0.0, 0.0, 6.521]}, "about": "Its lattice was relaxed beforehand in our DFT code, with r²SCAN+rVV10.", "conduction_edge_at": "Γ", "valence_edge_at": "Γ"}, "cell": {"about": "One neutral dopant in a periodic cell with the undoped lattice, so the dopants form an ordered array, all of them substitutional, with no pairs, clusters or compensating defects. It doesn't show whether so much can be dissolved, or how much of it would be active in a real sample. In particular, one neutral dopant can't form a negative DX centre by taking another's electron.", "formula": "In16Sb15Ge", "nearest_dopants_apart_ang": 11.3, "vectors_ang": [[-6.521, 6.521, 6.521], [6.521, -6.521, 6.521], [6.521, 6.521, -6.521]]}, "structure": {"method": "r²SCAN in VASP 6.6.1 (our patched build), on a k-mesh of 3×3×3, through Γ, with our own optimiser. PBEsol first relaxed 6 starts with no symmetry in a cell of 64 atoms: the dopant on its site, with its neighbours moved out or in, with a bond broken in either of two ways, and shaken. r²SCAN then relaxed the lowest few there, each with the symmetry that it nearly had, and the best once more with no symmetry and a bond stretched. The lowest, and up to three others that might be lower at this concentration, were then relaxed in this cell. A form with less symmetry is taken only if it's lower by about 0.03 eV. In r²SCAN, a dopant whose valence differs from the replaced atom's began with a moment, and unless one is given lost it, or was lower without it. A hybrid's own relaxation, which wasn't run, might trap a carrier that this leaves free.", "site": "Sb site, beside 4 In", "point_group": "-43m", "keeps_the_site's_symmetry": true, "dopant's_move_ang": 0.0, "bonds_ang": ["In 2.635", "In 2.635", "In 2.635", "In 2.635"], "the_replaced_atom's_bonds_ang": ["In 2.824", "In 2.824", "In 2.824", "In 2.824"], "atoms_near_the_dopant_ang": ["Ge 0.000 0.000 0.000", "In -1.521 -1.521 -1.521", "In 1.521 1.521 -1.521", "In 1.521 -1.521 1.521", "In -1.521 1.521 1.521"]}, "lattice_strain": {"method": "r²SCAN in VASP 6.6.1 (our patched build): the doped cell's stress, less the undoped cell's and corrected for the plane waves' cutoff and the forces left on its atoms, over the host's stiffness. This is the strain that would free the cell, to first order, averaged over the dopant's orientations. It includes the free carriers' own effect. The bands below are at the undoped lattice, and the gap's further change is the undoped host's under this strain, in r²SCAN.", "known_error": "Against measured lattices, for 17 dopants in Si, Ge, diamond, GaAs, GaSb and two oxides, the median error in the strain over the dopants' density was 0.25 Å³, or 9%, with every sign right, which passed our check. In those oxides, Nb's in SrTiO₃ was 1% too large, and Sn's in In₂O₃ 37% too small. It has no layered host.", "mean_linear_strain_percent": -0.428, "linear_strain_over_the_dopants'_density_ang3": -4.75, "gap's_further_change_eV": 0.078}, "bands": {"method": "Each method is a self-consistent run in VASP 6.6.1 (our patched build) on the structure above, with a Gaussian smearing of 0.08 eV and no spin–orbit coupling. Our own script unfolds its orbitals by projecting them on the host's Bloch states. A doped cell's band edge is where most of the weight of the host's edge state has gone, so the dopant's own states may lie in the gap beyond it. Where the dopant splits degenerate states, an edge or valley is the mean of those that fold onto one k-point of the cell. Changes are from the same cell with no dopant, and an edge's own shift is against the mean potential at the cores of the host's atoms beyond the dopant's neighbours. A share on an atom is that of the weight within all the atoms' spheres. Carriers count as free where over half of their orbital (or 35%, if that gives a whole number of them) lies on the host's few states nearest the edge, or nearly all on its nearest dozen, and the edge itself holds some. Two filled orbitals that share one such state evenly count as one. The plane waves reach 430 eV, with the PAW files Ge_d_GW, In_d_GW and Sb_GW. The undoped host's Fermi surface for that many carriers comes from fine k-meshes of its primitive cell, in the same method, at 0 K, and gives the rigid bands' values. The unfolded band's shift and slope at 4 pairs of k-points then give the values with the dopant, and those with the same carriers in a uniform background in its place. Those points lie away from the array's Bragg planes, on HSE06's surface for the nearest of 0.5, 1, 2 or 3 carriers in the cell. An ordered array also slows an orbital just by mixing in the host's states that it folds nearby, as a random alloy wouldn't. So the slope is divided by that which the same mixture of up to 14 of the nearest would have in the rigid bands. The Fermi level and the edges keep the array's repulsion between those states, except among nearly level ones, whose mean is taken. The optical mass is ne²/ε₀ωp², with ωp unscreened, so a measured plasma edge lies lower by about √ε∞. It has no enhancement by phonons. None of these functionals has the carriers' dynamical screening, which narrows a real doped crystal's gap, and only the hybrid has part of their exchange. The absorption edge is the lowest vertical transition that the carriers don't block, whether or not it's allowed, with no excitons or band tails. The band that holds no carriers is taken to shift as its edge does. The array folds host states near the valence edge onto each other, and the dopant's self-consistent potential mixes them. The scattering potential is the root-mean-square matrix element between those that first become nearly level, about 0.27 eV from the edge and 0.68 Å⁻¹ apart, times the cell's volume. Where a second band is nearly level at the same wavevector, the mean includes the element with it too, which may be zero by symmetry. In the Born approximation the rate of scattering between them goes as its square. It isn't a mobility, and says nothing of scattering between other states. It's left out where the dopant mixes them strongly with further levels.", "known_error": "The masses missed our check against measured plasma energies: for 10 pairs of host and dopant, HSE06's median error was 32%, and the meta-GGAs' 19 to 34%. In HSE06, Mo in In₂O₃ got no mass, and counts as a miss. P in Ge was within 1%, Sn in In₂O₃ about 10% too light, C in GaAs 45% too heavy, and Nb in SrTiO₃ 65% too light. Two labs' masses for Al in ZnO themselves differ by a factor of 1.8. The rise of the absorption edge, or of the Fermi level over the valence edge, missed our check: for 10 donors in oxides and GaN, HSE06's was always above the measured one, by a median of 0.24 eV, or 82%, and the meta-GGAs' by 0.23 to 0.29 eV. It had the right order in 39 of the 41 pairs of one lab's samples that differ by over 0.05 eV. The gap's narrowing by carriers missed our check: for Si in β-Ga₂O₃ and Zn in GaAs, HSE06 gave only about 12% of that inferred from measurements, and the meta-GGAs about 5%. In our tests on F in ZnO and Al in Si, a cutoff of 620 eV with finer grids moved the meta-GGAs' change of gap, Fermi level and mass by at most 1%. For Al in 54 atoms of Si, a finer k-mesh moved HSE06's by 3%, 1% and under 1%. The array's shape matters. For 147 dopants in two shapes of cell, scaled to one concentration, r²SCAN's change of gap differed by a median of 0.012 eV (28% of it), and for one in ten by over 0.04 eV, or more than its own size. Between two shapes of cell, for 120 donors and acceptors in r²SCAN, the dopant's effect on the Fermi level differed by a median of 0.006 eV (2% of its depth), and for one in ten by over 0.04 eV (9%). Its effect on the mass differed by under 4% of the mass for nine in ten. ", "HSE06, a screened hybrid": {"k_mesh": "2×2×2, shifted off Γ", "spin": "It was run without spin.", "outcome": "Each dopant gives 1 free hole to the host's valence band, or 9.0×10²⁰ cm⁻³.", "undoped_gap_eV": 0.32, "gap_change_eV": -0.088, "conduction_edge": {"shift_eV": 0.026, "weight_kept_percent": 100, "on_the_dopant_percent": 3.3}, "valence_edge": {"shift_eV": 0.115, "weight_kept_percent": 99, "on_the_dopant_percent": 4.5}, "free_holes": {"with_the_dopant": {"fermi_level_below_the_valence_edge_eV": 0.309, "fermi_level_below_the_conduction_edge_eV": 0.54, "absorption_edge's_rise_eV": 0.495, "optical_mass_in_electron_masses": 0.382, "unscreened_plasma_energy_eV": 1.8}, "undoped_in_a_uniform_background": {"gap_change_eV": -0.018, "fermi_level_below_the_valence_edge_eV": 0.316, "absorption_edge's_rise_eV": 0.572, "optical_mass_in_electron_masses": 0.388, "unscreened_plasma_energy_eV": 1.79}, "undoped_with_rigid_bands": {"fermi_level_below_the_valence_edge_eV": 0.313, "absorption_edge's_rise_eV": 0.587, "optical_mass_in_electron_masses": 0.388, "unscreened_plasma_energy_eV": 1.79, "states_at_the_fermi_level_per_eV_cm3": 4.7e+21}}, "band_at_the_fermi_surface": {"slope_over_the_undoped_band's": 1.02, "at_each_pair_of_k_points": [1.02, 1.02, 1.01, 1.01], "with_only_the_seven_nearest_put_down_to_the_array": 1.01, "with_the_array's_own_slowing": 1.0, "weight_kept_percent": 95, "on_the_dopant_percent": 5.6, "mostly_in_its_shell": "p", "on_the_replaced_atom_when_undoped_percent": 4.9}, "scattering_potential_for_holes_eV_ang3": 59.0}, "r²SCAN, a meta-GGA": {"k_mesh": "6×6×6, shifted off Γ", "spin": "It was run without spin.", "outcome": "Each dopant gives 1 free hole to the host's valence band, or 9.0×10²⁰ cm⁻³.", "gap_change_eV": -0.06, "conduction_edge": {"shift_eV": 0.036, "weight_kept_percent": 100, "on_the_dopant_percent": 3.0}, "valence_edge": {"shift_eV": 0.096, "weight_kept_percent": 99, "on_the_dopant_percent": 4.6}, "free_holes": {"with_the_dopant": {"fermi_level_below_the_valence_edge_eV": 0.298, "fermi_level_below_the_conduction_edge_eV": 0.35, "absorption_edge's_rise_eV": 0.515, "optical_mass_in_electron_masses": 0.391, "unscreened_plasma_energy_eV": 1.78}, "undoped_in_a_uniform_background": {"gap_change_eV": 0.008, "fermi_level_below_the_valence_edge_eV": 0.305, "absorption_edge's_rise_eV": 0.591, "optical_mass_in_electron_masses": 0.398, "unscreened_plasma_energy_eV": 1.77}, "undoped_with_rigid_bands": {"fermi_level_below_the_valence_edge_eV": 0.307, "absorption_edge's_rise_eV": 0.585, "optical_mass_in_electron_masses": 0.394, "unscreened_plasma_energy_eV": 1.78, "states_at_the_fermi_level_per_eV_cm3": 4.8e+21}, "rigid_bands'_change_with_spin_orbit_coupling": {"fermi_level's_depth_eV": 0.196, "optical_mass_percent": 29}}, "band_at_the_fermi_surface": {"slope_over_the_undoped_band's": 1.01, "at_each_pair_of_k_points": [1.01, 1.01, 1.01, 1.0], "with_only_the_seven_nearest_put_down_to_the_array": 1.01, "with_the_array's_own_slowing": 0.99, "weight_kept_percent": 94, "on_the_dopant_percent": 5.7, "mostly_in_its_shell": "p", "on_the_replaced_atom_when_undoped_percent": 4.9}, "scattering_potential_for_holes_eV_ang3": 56.0}, "TASK, a meta-GGA made for band gaps": {"k_mesh": "6×6×6, shifted off Γ", "spin": "It was run without spin.", "outcome": "Each dopant gives 1 free hole to the host's valence band, or 9.0×10²⁰ cm⁻³.", "gap_change_eV": -0.06, "conduction_edge": {"shift_eV": 0.044, "weight_kept_percent": 100, "on_the_dopant_percent": 3.6}, "valence_edge": {"shift_eV": 0.104, "weight_kept_percent": 99, "on_the_dopant_percent": 4.8}, "free_holes": {"with_the_dopant": {"fermi_level_below_the_valence_edge_eV": 0.314, "fermi_level_below_the_conduction_edge_eV": 0.676, "absorption_edge's_rise_eV": 0.529, "optical_mass_in_electron_masses": 0.379, "unscreened_plasma_energy_eV": 1.81}, "undoped_in_a_uniform_background": {"gap_change_eV": 0.007, "fermi_level_below_the_valence_edge_eV": 0.322, "absorption_edge's_rise_eV": 0.604, "optical_mass_in_electron_masses": 0.385, "unscreened_plasma_energy_eV": 1.8}, "undoped_with_rigid_bands": {"fermi_level_below_the_valence_edge_eV": 0.324, "absorption_edge's_rise_eV": 0.599, "optical_mass_in_electron_masses": 0.382, "unscreened_plasma_energy_eV": 1.8, "states_at_the_fermi_level_per_eV_cm3": 4.6e+21}}, "band_at_the_fermi_surface": {"slope_over_the_undoped_band's": 1.01, "at_each_pair_of_k_points": [1.01, 1.01, 1.01, 1.0], "with_only_the_seven_nearest_put_down_to_the_array": 1.01, "with_the_array's_own_slowing": 0.99, "weight_kept_percent": 94, "on_the_dopant_percent": 6.0, "mostly_in_its_shell": "p", "on_the_replaced_atom_when_undoped_percent": 4.9}, "scattering_potential_for_holes_eV_ang3": 61.0}, "LAK, a meta-GGA made for gaps and bonding": {"k_mesh": "6×6×6, shifted off Γ", "spin": "It was run without spin.", "outcome": "Each dopant gives 1 free hole to the host's valence band, or 9.0×10²⁰ cm⁻³.", "gap_change_eV": -0.067, "conduction_edge": {"shift_eV": 0.036, "weight_kept_percent": 100, "on_the_dopant_percent": 3.1}, "valence_edge": {"shift_eV": 0.103, "weight_kept_percent": 99, "on_the_dopant_percent": 4.7}, "free_holes": {"with_the_dopant": {"fermi_level_below_the_valence_edge_eV": 0.296, "absorption_edge's_rise_eV": 0.492, "optical_mass_in_electron_masses": 0.397, "unscreened_plasma_energy_eV": 1.77}, "undoped_in_a_uniform_background": {"gap_change_eV": -0.004, "fermi_level_below_the_valence_edge_eV": 0.303, "absorption_edge's_rise_eV": 0.562, "optical_mass_in_electron_masses": 0.402, "unscreened_plasma_energy_eV": 1.76}, "undoped_with_rigid_bands": {"fermi_level_below_the_valence_edge_eV": 0.305, "absorption_edge's_rise_eV": 0.568, "optical_mass_in_electron_masses": 0.4, "unscreened_plasma_energy_eV": 1.76, "states_at_the_fermi_level_per_eV_cm3": 4.9e+21}}, "band_at_the_fermi_surface": {"slope_over_the_undoped_band's": 1.01, "at_each_pair_of_k_points": [1.01, 1.01, 1.01, 1.0], "with_only_the_seven_nearest_put_down_to_the_array": 1.01, "with_the_array's_own_slowing": 0.99, "weight_kept_percent": 94, "on_the_dopant_percent": 5.8, "mostly_in_its_shell": "p", "on_the_replaced_atom_when_undoped_percent": 4.8}, "scattering_potential_for_holes_eV_ang3": 57.0}}, "run_times": ["PBEsol relaxation of a doped cell in VASP, 6 runs (64 atoms): 171 to 342 s each on 16 vCPUs (AMD EPYC, Intel Xeon).", "r²SCAN relaxation of a doped cell in VASP, 2 runs (64 atoms): 1,166 to 5,966 s each on 32 vCPUs (AMD EPYC).", "r²SCAN relaxation of a doped cell in VASP (32 atoms): 435 s on 16 vCPUs (AMD EPYC).", "r²SCAN bands of the doped cell in VASP (32 atoms): 646 s on 32 vCPUs (AMD EPYC).", "r²SCAN stress of the doped cell in VASP (32 atoms): 1,251 s on 16 vCPUs (AMD EPYC).", "r²SCAN stress of the undoped cell in VASP (32 atoms): 1,314 s on 16 vCPUs (AMD EPYC).", "r²SCAN bands of the undoped cell in VASP (32 atoms): 660 s on 32 vCPUs (AMD EPYC).", "r²SCAN bands of the undoped cell with carriers in a uniform background in VASP (32 atoms): 679 s on 32 vCPUs (AMD EPYC).", "TASK bands of the doped cell in VASP (32 atoms): 703 s on 32 vCPUs (Intel Xeon).", "TASK bands of the undoped cell in VASP (32 atoms): 667 s on 32 vCPUs (AMD EPYC).", "TASK bands of the undoped cell with carriers in a uniform background in VASP (32 atoms): 710 s on 32 vCPUs (Intel Xeon).", "LAK bands of the doped cell in VASP (32 atoms): 909 s on 32 vCPUs (Intel Xeon).", "LAK bands of the undoped cell in VASP (32 atoms): 851 s on 32 vCPUs (Intel Xeon).", "LAK bands of the undoped cell with carriers in a uniform background in VASP (32 atoms): 651 s on 32 vCPUs (Intel Xeon).", "HSE06 bands of the doped cell in VASP (32 atoms): 2,430 s on 32 vCPUs (AMD EPYC).", "HSE06 bands of the undoped cell in VASP (32 atoms): 3,157 s on 32 vCPUs (Intel Xeon).", "HSE06 bands of the undoped cell with carriers in a uniform background in VASP (32 atoms): 2,037 s on 32 vCPUs (AMD EPYC)."]}